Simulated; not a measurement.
{"formula": "Sr2PtTiO6", "space_group": "I4/m", "property": "phonon spectrum", "method": {"name": "harmonic phonons by finite displacements in r²SCAN", "program": "Our DFT code for the forces and phonopy 4.13 for the interpolation, with our own scripts for the force constants and sums", "known_error": "In our tests of r²SCAN, 11 of 136 crystals with a measured structure had an imaginary mode, and in 7 crystals whose lowest mode was at 20i to 73i cm⁻¹, VASP's lay within 9 cm⁻¹ of it."}, "notes": ["The force constants are from frozen waves at 4 distinct wavevectors, on a superlattice that is at least 11 Å across.", "The LO–TO splitting is from Born charges and ε∞ found by perturbation theory in our DFT code with r²SCAN.", "The zone's boundary is listed only where a wave doubles the cell.", "A negative frequency is an imaginary one.", "Wavevectors q are in the reciprocal axes of the conventional cell.", "The values leave out spin–orbit coupling.", "The remaining notes are on the crystal's structure and ground state.", "In our tests on compounds of Rh, Ir, Pd, Pt or Au with oxygen or a halogen, the gap in r²SCAN was typically 30 to 50% narrower than HSE06's, which may itself be too wide.", "With spin–orbit coupling a gap in r²SCAN is usually too narrow, so it needn't be nearer the real one than the gap without."], "caution": "Some of these results are doubtful; see the notes after them.", "structure": {"cell": {"a": 5.528, "c": 7.913}, "sites": [["Sr", "4d", 0, 0.5, 0.25], ["Pt", "2a", 0, 0, 0], ["Ti", "2b", 0, 0, 0.5], ["O", "4e", 0, 0, 0.2531], ["O", "8h", 0.2193, 0.2879, 0]], "relaxed_in": "r²SCAN", "starting_structure": "a calculated one, made by putting other elements into a structure from the Materials Project or the Crystallography Open Database and relaxing it with the learned potential PET-OMat"}, "values": {"has_imaginary_modes": true, "most_imaginary_frequency_cm-1": -28, "most_imaginary_at": "Γ", "highest_frequency_cm-1": 831, "optical_frequencies_at_gamma_cm-1": [-28, -28, 135, 135, 143, 143, 150, 153, 173, 271, 271, 286, 301, 301, 312, 322, 322, 330, 370, 379, 379, 567, 569, 569, 700, 705, 806], "frequencies_at_zone_boundary_cm-1": {"q = (1/2, 1/2, 0)": [-25, 95, 108, 110, 113, 129, 137, 143, 166, 172, 233, 255, 272, 274, 282, 296, 305, 311, 322, 328, 348, 351, 408, 413, 564, 568, 569, 701, 749, 802], "q = (1/2, 0, 1/2)": [93, 93, 104, 110, 111, 127, 159, 166, 187, 192, 196, 220, 239, 265, 269, 283, 298, 301, 344, 357, 360, 376, 412, 448, 596, 609, 701, 701, 780, 799], "q = (0, 0, 1)": [100, 100, 101, 101, 107, 118, 139, 139, 180, 225, 225, 225, 252, 258, 258, 303, 303, 315, 315, 327, 356, 356, 406, 411, 564, 568, 568, 705, 752, 801]}, "dispersion_cm-1": {"(ζ, 0, 0)": {"ζ = 0": [-28, -28, 0, 0, 0, 135, 143, 143, 150, 152, 153, 173, 271, 280, 286, 301, 312, 319, 322, 330, 370, 379, 379, 428, 567, 569, 700, 705, 763, 806], "ζ = 1/2*": [88, 90, 97, 118, 124, 132, 150, 165, 176, 178, 192, 218, 265, 278, 286, 295, 300, 306, 344, 349, 365, 370, 419, 428, 588, 609, 667, 702, 776, 831], "ζ = 1": [100, 100, 101, 101, 107, 118, 139, 139, 180, 225, 225, 225, 252, 258, 258, 303, 303, 315, 315, 327, 356, 356, 406, 411, 564, 568, 568, 705, 752, 801]}, "(ζ, ζ, 0)": {"ζ = 0": [-28, -28, 0, 0, 0, 135, 143, 143, 150, 152, 153, 173, 271, 280, 286, 301, 312, 319, 322, 330, 370, 379, 379, 428, 567, 569, 700, 705, 763, 806], "ζ = 1/6*": [-39, 64, 73, 84, 101, 132, 134, 144, 144, 157, 157, 201, 278, 281, 293, 299, 314, 314, 322, 330, 373, 381, 389, 419, 575, 575, 669, 712, 790, 818], "ζ = 1/4*": [-37, 82, 91, 118, 119, 127, 129, 143, 155, 167, 177, 224, 268, 279, 280, 294, 311, 320, 328, 332, 372, 378, 398, 416, 577, 577, 642, 715, 786, 825], "ζ = 1/2": [-25, 95, 108, 110, 113, 129, 137, 143, 166, 172, 233, 255, 272, 274, 282, 296, 305, 311, 322, 328, 348, 351, 408, 413, 564, 568, 569, 701, 749, 802]}, "(0, 0, ζ)": {"ζ = 0": [-28, -28, 0, 0, 0, 135, 135, 143, 143, 150, 167, 173, 271, 271, 301, 301, 312, 314, 322, 322, 370, 379, 379, 437, 569, 569, 700, 705, 768, 806], "ζ = 1/2*": [63, 63, 103, 115, 115, 130, 132, 132, 148, 162, 162, 206, 248, 252, 252, 302, 302, 318, 324, 324, 377, 377, 389, 421, 568, 568, 634, 705, 787, 795], "ζ = 1": [100, 100, 101, 101, 107, 118, 139, 139, 180, 225, 225, 225, 252, 258, 258, 303, 303, 315, 315, 327, 356, 356, 406, 411, 564, 568, 568, 705, 752, 801]}}, "density_of_states": {"bin_width_cm-1": 50, "percent_of_modes": [1, 8, 15, 11, 7, 12, 13, 7, 6, 0, 0, 7, 2, 3, 2, 4, 3], "percent_imaginary": 0.2}, "mean_frequency_cm-1": null, "zero_point_energy_meV_per_atom": null, "vibrational_entropy_J_per_K_mol_atoms": null, "isochoric_heat_capacity_J_per_K_mol_atoms": null}, "ground_state": {"method": "r²SCAN", "program": "our DFT code", "energy_above_hull_meV_per_atom": 0, "magnetic_order": "none"}, "notes_on_the_results": {"notes": ["There are imaginary modes at 2 of the 4 wavevectors that were calculated. The lowest calculated mode is 28i cm⁻¹ at Γ. It has 96% of its kinetic energy on O. O moves furthest. So the crystal would distort at 0 K, unless zero-point motion prevents it. Heat can make such a structure stable, which harmonic phonons can't show. The interpolation between the waves goes down to 39i cm⁻¹, which may be its own error.", "The optical frequencies at Γ are without the shift of the longitudinal modes, which takes none above the highest.", "The sums over the modes don't count as values, since they need every mode to be real. With every imaginary mode, which is 0.2% of all, taken as a real one of the same size, the sums over the zone give a mean frequency of 324 cm⁻¹, a zero-point energy of 60.2 meV per atom, and at 298 K an entropy of 22.1 and a heat capacity of 19.9 J/(K·mol of atoms). The lowest gap in the spectrum runs from 448 to 564 cm⁻¹.", "The dispersion's lines are in the reciprocal axes of the conventional cell, and run from Γ up to the wave that doubles the primitive cell. A point with * is interpolated, which is least sure for the lowest branches, and can make a real mode imaginary. At ζ = 0 the longitudinal modes have their shift for that direction. A mode with * that lies below the lowest calculated one may be the interpolation's own error. Here the interpolation may well make the lowest modes too soft."]}, "run_times": {"this_property": ["Our DFT code, r²SCAN single point, 13 runs (10 atoms, 6×6×6 k-mesh): 11 to 35 s each on 4 vCPUs (AMD EPYC), summing to 6.7 min.", "Our DFT code, r²SCAN single point, 34 runs (20 atoms, 108 k-points): 14 to 20 s each on 16 vCPUs (AMD EPYC), summing to 9.2 min.", "Our DFT code, r²SCAN DFPT permittivity and Born charges with their ground state (10 atoms, 6×6×6 k-mesh, further k-points of its own for the field's response): 18 s on 16 vCPUs (AMD EPYC).", "phonopy, phonon spectrum and thermal properties from given force constants (10 atoms): 5 s on 4 vCPUs (Intel Xeon).", "phonopy, phonon density of states from given force constants (10 atoms): 2 s on 4 vCPUs (Intel Xeon).", "phonopy, phonon dispersion from given force constants (10 atoms): 1 s on 4 vCPUs (Intel Xeon).", "Together these used 3.0 vCPU-hours."]}}